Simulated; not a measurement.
{"formula": "Sr4AlSn8", "space_group": "Pmm2", "property": "Mössbauer parameters", "of": {"nucleus": "119Sn"}, "method": {"name": "r²SCAN", "program": "dft", "known_error": "In our tests its isomer shifts missed 27 measured ones by 0.12 mm/s on average, and its splittings were typically a quarter off, and too large for tin(II)."}, "notes": ["The parameters are for atoms at rest. Velocities are for the γ ray of 23.87 keV. The splitting has the sign of eQVzz, for the excited level's tabulated quadrupole moment Q of −132 mb (Stone, IAEA, INDC(NDS)-0833, 2021). A site's number counts its element's sites in the structure's order.", "The isomer shift is against CaSnO₃ or SnO₂, from the density at the nucleus by a straight line that is fitted to the measured shifts of 27 sites. How well it ranks similar crystals hasn't been tested.", "Spin–orbit coupling is left out, which can move the gradients at and beside Sn. In our tests it moved some heavy elements' by next to nothing, and Bi's in Bi₂Se₃ by over half."], "caution": "The crystal's structure or ground state is in some doubt; see the notes after the results.", "structure": {"cell": {"a": 4.485, "b": 4.596, "c": 19.904}, "sites": [["Sr", "1a", 0, 0, 0], ["Sr", "1b", 0, 0.5, 0.497], ["Sr", "1c", 0.5, 0, 0.2128], ["Sr", "1d", 0.5, 0.5, 0.7082], ["Al", "1a", 0, 0, 0.7766], ["Sn", "1a", 0, 0, 0.3621], ["Sn", "1a", 0, 0, 0.6428], ["Sn", "1b", 0, 0.5, 0.15], ["Sn", "1b", 0, 0.5, 0.8609], ["Sn", "1c", 0.5, 0, 0.5557], ["Sn", "1c", 0.5, 0, 0.8602], ["Sn", "1d", 0.5, 0.5, 0.0615], ["Sn", "1d", 0.5, 0.5, 0.3491]], "relaxed_in": "r²SCAN", "starting_structure": "a calculated one from the Alexandria database"}, "values": {"sites": {"Sn1": {"isomer_shift_mm_per_s": 2.43, "quadrupole_splitting_mm_per_s": 1.21, "Vzz_1e21_V_per_m2": -14.5, "asymmetry": 0.21, "Vzz_axis": "along c"}, "Sn2": {"isomer_shift_mm_per_s": 1.83, "quadrupole_splitting_mm_per_s": 0.62, "Vzz_1e21_V_per_m2": -7.45, "asymmetry": 0.19, "Vzz_axis": "along b"}, "Sn3": {"isomer_shift_mm_per_s": 2.21, "quadrupole_splitting_mm_per_s": -0.23, "Vzz_1e21_V_per_m2": 2.6, "asymmetry": 0.59, "Vzz_axis": "along c"}, "Sn4": {"isomer_shift_mm_per_s": 2.49, "quadrupole_splitting_mm_per_s": 1.52, "Vzz_1e21_V_per_m2": -17.9, "asymmetry": 0.37, "Vzz_axis": "along c"}, "Sn5": {"isomer_shift_mm_per_s": 2.32, "quadrupole_splitting_mm_per_s": 1.21, "Vzz_1e21_V_per_m2": -14.6, "asymmetry": 0.14, "Vzz_axis": "along b"}, "Sn6": {"isomer_shift_mm_per_s": 2.41, "quadrupole_splitting_mm_per_s": 1.31, "Vzz_1e21_V_per_m2": -14.8, "asymmetry": 0.67, "Vzz_axis": "along c"}, "Sn7": {"isomer_shift_mm_per_s": 2.17, "quadrupole_splitting_mm_per_s": -0.25, "Vzz_1e21_V_per_m2": 2.98, "asymmetry": 0.37, "Vzz_axis": "along c"}, "Sn8": {"isomer_shift_mm_per_s": 2.43, "quadrupole_splitting_mm_per_s": 1.26, "Vzz_1e21_V_per_m2": -15.1, "asymmetry": 0.16, "Vzz_axis": "along c"}}, "mean_isomer_shift_mm_per_s": 2.28}, "ground_state": {"method": "r²SCAN", "program": "dft", "energy_above_hull_meV_per_atom": 123, "magnetic_order": "none"}, "notes_on_the_results": {"notes": ["At Sn1, a coarser mesh of k-points changes the quadrupole splitting by 0.09 mm/s.", "At Sn3, a coarser mesh of k-points changes the quadrupole splitting by 0.02 mm/s.", "At Sn4, a coarser mesh of k-points changes the quadrupole splitting by 0.18 mm/s.", "At Sn6, a coarser mesh of k-points changes the quadrupole splitting by 0.07 mm/s.", "At Sn7, a coarser mesh of k-points changes the quadrupole splitting by 0.03 mm/s.", "By Löwdin's projections, Sn4's valence shell holds 1.48 s and 2.56 p electrons, of which the p orbital along the axis of Vzz holds 1.05 electrons, and the two across it 0.75 each on average; Sn6's valence shell holds 1.45 s and 2.61 p electrons, of which the p orbital along the axis of Vzz holds 1.03 electrons, and the two across it 0.79 each on average; Sn8's valence shell holds 1.52 s and 2.58 p electrons, of which the p orbital along the axis of Vzz holds 1.04 electrons, and the two across it 0.77 each on average. These counts move charge from anions to cations, so they compare only between sites with like neighbours, and to about 0.03 electron. In our tests such counts followed large changes of a gradient, but not always those of about 10%. In a few test crystals an s electron was worth about +3.6 mm/s of shift, and a p electron −0.4.", "The remaining notes are on the crystal's structure and ground state.", "The crystal's relaxation moved far from the starting structure."]}, "run_times": {"this_property": ["r²SCAN single point with electric field gradients, 2 runs (13 atoms): 25 s (216 k-points) and 37 s (504 k-points) on 16 vCPUs (AMD EPYC).", "r²SCAN single point (13 atoms, 216 k-points): 24 s on 16 vCPUs (AMD EPYC).", "Together these used 23 vCPU-minutes."]}}